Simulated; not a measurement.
{"formula": "Rb5HCl4", "space_group": "Immm", "property": "electric field gradients and quadrupole couplings", "method": {"name": "r²SCAN+rVV10", "program": "dft", "known_error": "In our tests on 74 crystals, 83 quadrupole couplings of various elements lay typically 10% from the measured ones, and within 25% four times in five, though small ones can be far off."}, "notes": ["The gradients are for atoms at rest. Vzz is the tensor's principal value of largest size. A coupling is the size of eQVzz/h, for the isotope's tabulated quadrupole moment Q (Stone, IAEA, INDC(NDS)-0833, 2021). A site's number counts its element's sites in the structure's order.", "Our tests had no ²H.", "The remaining notes are on the crystal's structure and ground state.", "The gap in r²SCAN+rVV10 is typically 20 to 30% too narrow, by our tests."], "values": {"sites": {"Rb1": {"Vzz_1e21_V_per_m2": 2.66, "asymmetry": 0.25, "isotope": "87Rb", "quadrupole_coupling_size_MHz": 8.59, "highest_NQR_line_MHz": 4.34}, "Rb2": {"Vzz_1e21_V_per_m2": 0.58, "asymmetry": 0.05, "isotope": "87Rb", "quadrupole_coupling_size_MHz": 1.87, "highest_NQR_line_MHz": 0.935}, "Rb3": {"Vzz_1e21_V_per_m2": 0.76, "asymmetry": 0.17, "isotope": "87Rb", "quadrupole_coupling_size_MHz": 2.45, "highest_NQR_line_MHz": 1.23}, "H": {"Vzz_1e21_V_per_m2": -0.026, "asymmetry": 0.78, "isotope": "2H", "quadrupole_coupling_size_MHz": 0.0018, "highest_NQR_line_MHz": 0.0017}, "Cl1": {"Vzz_1e21_V_per_m2": 0.192, "asymmetry": 0.74, "Vzz_axis": "along c", "isotope": "35Cl", "quadrupole_coupling_size_MHz": 0.379, "highest_NQR_line_MHz": 0.206}, "Cl2": {"Vzz_1e21_V_per_m2": 0.168, "asymmetry": 0.41, "Vzz_axis": "along c", "isotope": "35Cl", "quadrupole_coupling_size_MHz": 0.332, "highest_NQR_line_MHz": 0.17}}}, "structure": {"cell": {"a": 4.548, "b": 6.491, "c": 22.847}, "sites": [["Rb", "2a", 0, 0, 0], ["Rb", "4i", 0, 0, 0.2022], ["Rb", "4i", 0, 0, 0.4088], ["H", "2d", 0.5, 0, 0.5], ["Cl", "4j", 0.5, 0, 0.0999], ["Cl", "4j", 0.5, 0, 0.3048]], "relaxed_in": "r²SCAN+rVV10", "starting_structure": "a calculated one from the Alexandria database"}, "ground_state": {"method": "r²SCAN+rVV10", "program": "dft", "energy_above_hull_meV_per_atom": 13, "magnetic_order": "none"}, "notes_on_the_results": {"notes": ["By Löwdin's projections, Cl1's p orbital along the axis of Vzz holds 1.94 electrons, and the two across it 1.94 each on average; Cl2's p orbital along the axis of Vzz holds 1.94 electrons, and the two across it 1.94 each on average. These counts move charge from anions to cations, so they compare only between sites with like neighbours, and to about 0.03 electron. In our tests an imbalance of under 0.2 electron followed the gradient poorly."]}, "run_times": {"this_property": ["r²SCAN+rVV10 single point with electric field gradients (10 atoms, 120 k-points): 21 s on 4 vCPUs (Intel Xeon).", "r²SCAN+rVV10 single point (10 atoms, 120 k-points): 18 s on 4 vCPUs (AMD EPYC).", "Together these used 2.6 vCPU-minutes."]}}